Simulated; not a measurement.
{"material": "amorphous Hf₂Nb₂O₉ on Si₃Ge", "family": "amorphous insulators on silicon, germanium and other cubic channels", "design": {"channel": "Si3Ge", "host": "Hf", "guest": "Nb", "share": 0.5, "nitrogen": 0}, "what": "one periodic stack of amorphous Hf₂Nb₂O₉ and Si₃Ge(001), with two interfaces", "formula": "Hf18Nb18Ge24O97Si64", "method": "A stack is periodic, with two abrupt interfaces on Si₃Ge(001), and has no native oxide, interlayer, hydrogen or fixed charge. The insulator has just enough extra anions to take the electrons of the faces' cut bonds. The channel is an unstrained, ordered cell of eight atoms, and not a random alloy. The insulator was melted and quenched between the faces by the learned potential PET-MAD, with every mass set to 25 u, under restraints that keep the channel whole, its back bonds free of anions, the anions apart and the film unpolarised. Then r²SCAN relaxed it for up to about eight steps at one k-point, with the channel's inner planes held, and lined up the two sides by the potentials at their atoms. The insulator's edges are medians over 6 cells of the glass alone, which PET-MAD quenched and r²SCAN relaxed. They are from PBE0 with 1/ε∞ of exact exchange, in one snapshot of PET-MAD's zero-point and 300 K vibrations. The channel's edges are HSE06's at r²SCAN's lattice, with the valence edge raised as spin–orbit coupling raises r²SCAN's. The code is our DFT code, but for the channel's lattice and spin–orbit shift and the glass's ε∞, which are VASP's.", "check_against_measurements": {"summary": "This method failed its check, against internal photoemission from one group on 12 channels and photoemission from seven groups on silicon. Between channels, a change in the insulator's conduction edge over the channel's valence edge was 0.68 eV off (root mean square), where 0.5 was allowed and predicting no change gives 0.70. A change of insulator was 0.69 eV off for electrons, against 0.64, and 0.87 for holes, against 0.92. Without silica, both were about twice as far off as predicting no change. Against internal photoemission, the conduction edges of insulators other than silica lay 0.5 eV too low on silicon, on average, and 0.5 eV too high on germanium. Barriers for holes were 0.7 eV too high on average, and Al₂O₃'s and HfO₂'s on silicon 0.9 to 2.3 eV too high. Nine of the alloy channels weren't compared, SiGe among them. The channel's gap, which the barrier for electrons subtracts, is unchecked, as are the density, the permittivity and the bonds.", "properties": {}}, "caveats": ["The potential feels no long-range field, and it sets where the ions near the interface end up, and so the interface's dipole. Melting eight pairs again in r²SCAN moved their mean barriers by up to 0.7 eV, and the standard errors leave that out.", "A stack has a gap if r²SCAN gives it over 0.3 eV at its one k-point. The others are averaged in, and the mean is unsound if they are the majority.", "By our own rule, a cell is partly crystallised if its cations' strongest Bragg peak is over half a perfect crystal's. Glassy ones have 0.15 to 0.4 of it, and some lie between.", "The hybrid's gaps of these glasses can miss those of real films by about 2 eV either way. Silica's is 9.9 eV against a measured 8.9 (Afanas'ev and Stesmans, 2000)."], "against_photoemission": "This very pair wasn't compared. In the check's Al₂Hf₂O₇ on Si, the insulator's conduction edge over the channel's valence edge is 0.76 eV below one group's measured value, and the barrier for holes is 1.77 eV above one group's measured value. In the check's HfO₂ on Si, the insulator's conduction edge over the channel's valence edge is 0.65 eV below the median of 3 series of measurements (whose values span 0.1 eV), and the barrier for holes is 1.12 eV above the median of 6 series of measurements (whose values span 0.6 eV). In the check's Hf₀.₇Si₀.₃O₂ on Si, the insulator's conduction edge over the channel's valence edge is 0.37 eV below the median of 2 series of measurements (whose values span 0.5 eV), and the barrier for holes is 1.20 eV above the median of 2 series of measurements (whose values span 0.6 eV). In the check's Hf₀.₉Si₀.₁O₂ on Si, the insulator's conduction edge over the channel's valence edge is 0.25 eV below one group's measured value, and the barrier for holes is 0.63 eV above one group's measured value. This design may miss by another amount.", "this_stack": {"electron_barrier_ev": 0.634, "hole_barrier_ev": 3.936, "r2scan_gap_at_one_k_point_ev": 0.299}, "mean_of_all_stacks": {"electron_barrier_ev": 0.735, "hole_barrier_ev": 3.835, "percent_with_a_gap": 60.0}, "partly_crystallised": false, "strongest_bragg_peak_of_the_cations": 0.289, "mean_atom_of_the_channel_faces": {"bonds_to_insulator_anions": 2.125, "bonds_to_insulator_cations": 0.0, "bonds_along_the_face": 0.0, "share_with_under_four_bonds": 0.0}, "largest_force_left_ev_angstrom": 0.163, "quench_ps": 14.4, "structure_from_learned_potential": {"lattice_angstrom": [[10.99, 0.0, 0.0], [0.0, 10.99, 0.0], [0.0, 0.0, 31.979]], "sites_fractional": [["Si", 0.0153, 0.0172, 0.4376], ["Si", 0.2153, 0.2264, 0.4291], ["Si", 0.0126, 0.543, 0.4546], ["Si", 0.303, 0.7972, 0.4275], ["Si", 0.497, 0.0021, 0.4206], ["Si", 0.7002, 0.2001, 0.4355], ["Si", 0.5135, 0.5289, 0.4308], ["Si", 0.7221, 0.7241, 0.4236], ["Ge", 0.1034, 0.381, 0.3919], ["Si", 0.3655, 0.1318, 0.3847], ["Ge", 0.1249, 0.8759, 0.3916], ["Si", 0.38, 0.6345, 0.3856], ["Ge", 0.6156, 0.3659, 0.393], ["Si", 0.8675, 0.1207, 0.393], ["Ge", 0.6209, 0.8688, 0.3814], ["Si", 0.8864, 0.6181, 0.3917], ["Si", 0.9927, 0.2479, 0.3463], ["Ge", 0.2456, 0.9991, 0.3431], ["Si", 0.0003, 0.7479, 0.3465], ["Ge", 0.2449, 0.4978, 0.3466], ["Si", 0.4966, 0.2517, 0.3439], ["Ge", 0.7546, 0.0002, 0.3437], ["Si", 0.4972, 0.7471, 0.3399], ["Ge", 0.7529, 0.4934, 0.3475], ["Si", 0.1236, 0.1264, 0.3007], ["Si", 0.3764, 0.3736, 0.3007], ["Si", 0.1236, 0.6264, 0.3007], ["Si", 0.3764, 0.8736, 0.3007], ["Si", 0.6236, 0.1264, 0.3007], ["Si", 0.8764, 0.3736, 0.3007], ["Si", 0.6236, 0.6264, 0.3007], ["Si", 0.8764, 0.8736, 0.3007], ["Si", 0.9986, 0.0014, 0.2587], ["Si", 0.2514, 0.2486, 0.2587], ["Si", 0.9986, 0.5014, 0.2587], ["Si", 0.2514, 0.7486, 0.2587], ["Si", 0.4986, 0.0014, 0.2587], ["Si", 0.7514, 0.2486, 0.2587], ["Si", 0.4986, 0.5014, 0.2587], ["Si", 0.7514, 0.7486, 0.2587], ["Ge", 0.1236, 0.3736, 0.2157], ["Si", 0.3764, 0.1264, 0.2157], ["Ge", 0.1236, 0.8736, 0.2157], ["Si", 0.3764, 0.6264, 0.2157], ["Ge", 0.6236, 0.3736, 0.2157], ["Si", 0.8764, 0.1264, 0.2157], ["Ge", 0.6236, 0.8736, 0.2157], ["Si", 0.8764, 0.6264, 0.2157], ["Si", 0.9986, 0.2486, 0.1718], ["Ge", 0.2514, 0.0014, 0.1718], ["Si", 0.9986, 0.7486, 0.1718], ["Ge", 0.2514, 0.5014, 0.1718], ["Si", 0.4986, 0.2486, 0.1718], ["Ge", 0.7514, 0.0014, 0.1718], ["Si", 0.4986, 0.7486, 0.1718], ["Ge", 0.7514, 0.5014, 0.1718], ["Si", 0.1236, 0.1264, 0.1289], ["Si", 0.3764, 0.3736, 0.1289], ["Si", 0.1236, 0.6264, 0.1289], ["Si", 0.3764, 0.8736, 0.1289], ["Si", 0.6236, 0.1264, 0.1289], ["Si", 0.8764, 0.3736, 0.1289], ["Si", 0.6236, 0.6264, 0.1289], ["Si", 0.8764, 0.8736, 0.1289], ["Si", 0.9959, 0.0048, 0.087], ["Si", 0.2506, 0.2494, 0.0862], ["Si", 0.0025, 0.5018, 0.0864], ["Si", 0.2498, 0.7469, 0.0879], ["Si", 0.5005, 0.004, 0.086], ["Si", 0.7482, 0.2488, 0.0869], ["Si", 0.5005, 0.505, 0.0866], ["Si", 0.7498, 0.7468, 0.0863], ["Ge", 0.1253, 0.3739, 0.0428], ["Si", 0.3849, 0.1375, 0.043], ["Ge", 0.1136, 0.865, 0.0472], ["Si", 0.3784, 0.6332, 0.0442], ["Ge", 0.6179, 0.3698, 0.0437], ["Si", 0.8734, 0.1303, 0.0435], ["Ge", 0.62, 0.8707, 0.0435], ["Si", 0.8772, 0.624, 0.0438], ["Si", 0.9783, 0.2709, 0.0018], ["Ge", 0.266, 0.9817, 0.0116], ["Si", 0.9752, 0.7666, 0.0009], ["Ge", 0.2841, 0.4799, 0.0018], ["Si", 0.4529, 0.2455, 0.982], ["Ge", 0.7653, 0.9793, 0.0004], ["Si", 0.4763, 0.7734, 0.9994], ["Ge", 0.7693, 0.4788, 0.0004], ["Nb", 0.8595, 0.34, 0.5172], ["Hf", 0.0963, 0.0995, 0.9172], ["O", 0.3362, 0.9413, 0.7771], ["O", 0.7013, 0.4251, 0.5426], ["O", 0.7085, 0.9954, 0.9472], ["O", 0.5749, 0.0472, 0.8055], ["O", 0.3628, 0.1853, 0.8096], ["O", 0.1406, 0.6238, 0.867], ["O", 0.2543, 0.7303, 0.4694], ["O", 0.0962, 0.78, 0.7639], ["O", 0.7189, 0.9938, 0.619], ["O", 0.4636, 0.6786, 0.8664], ["O", 0.9254, 0.7769, 0.8845], ["O", 0.0206, 0.4185, 0.6772], ["O", 0.656, 0.7241, 0.7945], ["O", 0.3778, 0.0706, 0.5409], ["O", 0.337, 0.8455, 0.6879], ["O", 0.7708, 0.8041, 0.4626], ["Nb", 0.8007, 0.9352, 0.8951], ["O", 0.4425, 0.4941, 0.4739], ["Nb", 0.8677, 0.4881, 0.6881], ["O", 0.2586, 0.093, 0.8846], ["Hf", 0.9326, 0.0683, 0.5445], ["O", 0.5428, 0.2556, 0.8729], ["Hf", 0.6362, 0.7855, 0.7268], ["O", 0.8011, 0.9069, 0.8324], ["O", 0.7541, 0.2479, 0.4804], ["O", 0.4692, 0.7201, 0.7484], ["O", 0.7274, 0.5553, 0.9525], ["O", 0.8206, 0.9215, 0.5515], ["Hf", 0.6483, 0.3805, 0.8438], ["O", 0.5785, 0.1367, 0.6683], ["Hf", 0.2925, 0.7862, 0.7487], ["O", 0.3877, 0.7791, 0.6077], ["O", 0.0052, 0.8887, 0.677], ["Nb", 0.4423, 0.0787, 0.7731], ["Hf", 0.8818, 0.7986, 0.5092], ["O", 0.5535, 0.9477, 0.7307], ["O", 0.072, 0.2583, 0.8875], ["Nb", 0.9687, 0.7959, 0.7227], ["O", 0.2616, 0.8411, 0.5401], ["O", 0.9213, 0.4594, 0.5617], ["O", 0.8742, 0.8634, 0.9841], ["Nb", 0.4056, 0.1982, 0.58], ["O", 0.5703, 0.2263, 0.5857], ["O", 0.9188, 0.665, 0.8074], ["O", 0.7999, 0.3867, 0.7258], ["Hf", 0.3544, 0.2439, 0.8692], ["O", 0.7102, 0.2717, 0.8015], ["O", 0.3538, 0.2423, 0.6353], ["Nb", 0.4221, 0.2587, 0.6897], ["O", 0.5301, 0.4716, 0.8085], ["O", 0.0302, 0.0099, 0.5918], ["O", 0.1486, 0.7694, 0.626], ["O", 0.4164, 0.0179, 0.6145], ["Nb", 0.1703, 0.7047, 0.5197], ["O", 0.7789, 0.6871, 0.5458], ["Hf", 0.4768, 0.966, 0.6735], ["O", 0.2593, 0.5219, 0.95], ["O", 0.1453, 0.5084, 0.4758], ["Nb", 0.9537, 0.3077, 0.8501], ["O", 0.6986, 0.7825, 0.8924], ["Nb", 0.6176, 0.624, 0.9143], ["O", 0.3797, 0.8806, 0.9832], ["Hf", 0.3291, 0.5672, 0.8959], ["O", 0.1168, 0.5005, 0.7521], ["O", 0.7926, 0.2301, 0.6597], ["O", 0.9483, 0.6372, 0.7039], ["Nb", 0.7061, 0.1576, 0.6176], ["O", 0.4017, 0.2094, 0.9355], ["O", 0.5077, 0.4975, 0.9103], ["Nb", 0.3011, 0.6946, 0.6498], ["O", 0.812, 0.1892, 0.5685], ["O", 0.1224, 0.1181, 0.4454], ["O", 0.2984, 0.4114, 0.8664], ["O", 0.9864, 0.2293, 0.518], ["Hf", 0.5971, 0.5435, 0.6598], ["O", 0.0489, 0.7158, 0.9601], ["Hf", 0.0964, 0.5987, 0.8033], ["O", 0.2494, 0.581, 0.5447], ["O", 0.8832, 0.3716, 0.9834], ["O", 0.5963, 0.0928, 0.4456], ["O", 0.7095, 0.574, 0.8602], ["O", 0.7011, 0.6127, 0.7032], ["O", 0.2886, 0.6552, 0.7969], ["O", 0.5319, 0.715, 0.9571], ["O", 0.969, 0.9728, 0.4863], ["Hf", 0.6957, 0.2308, 0.716], ["O", 0.7813, 0.4777, 0.6366], ["Hf", 0.695, 0.8172, 0.5983], ["O", 0.7742, 0.0986, 0.7445], ["O", 0.214, 0.014, 0.9596], ["Hf", 0.4797, 0.638, 0.8064], ["O", 0.8629, 0.7639, 0.6207], ["O", 0.2989, 0.3701, 0.7078], ["O", 0.8103, 0.3525, 0.8762], ["Hf", 0.3194, 0.9267, 0.9161], ["O", 0.5951, 0.2065, 0.9744], ["O", 0.4025, 0.9027, 0.4441], ["Nb", 0.0103, 0.8471, 0.6126], ["O", 0.3442, 0.3319, 0.5527], ["O", 0.1348, 0.9103, 0.8911], ["O", 0.5249, 0.2278, 0.742], ["Hf", 0.7576, 0.0927, 0.8059], ["Hf", 0.2971, 0.4348, 0.5024], ["O", 0.2222, 0.5394, 0.6416], ["O", 0.0192, 0.4414, 0.8233], ["Nb", 0.7833, 0.7229, 0.835], ["Nb", 0.4023, 0.9087, 0.5664], ["O", 0.6369, 0.6331, 0.6058], ["O", 0.7232, 0.0818, 0.8749], ["O", 0.2761, 0.7488, 0.9156], ["O", 0.56, 0.3708, 0.6771], ["O", 0.2773, 0.2842, 0.4701], ["O", 0.9094, 0.4529, 0.4764], ["O", 0.9262, 0.1632, 0.8215], ["O", 0.4178, 0.3831, 0.995], ["O", 0.561, 0.8641, 0.5559], ["O", 0.0304, 0.7768, 0.5535], ["O", 0.4383, 0.6083, 0.6693], ["Nb", 0.7748, 0.5367, 0.5751], ["Nb", 0.0876, 0.7515, 0.9031], ["O", 0.4839, 0.9835, 0.9044], ["O", 0.0068, 0.678, 0.4822], ["O", 0.8142, 0.8357, 0.7392], ["O", 0.6249, 0.6233, 0.4422], ["O", 0.2182, 0.6587, 0.706], ["O", 0.6063, 0.8265, 0.6621], ["Nb", 0.1746, 0.4845, 0.6969], ["Hf", 0.586, 0.1219, 0.9174], ["O", 0.3707, 0.0981, 0.708], ["O", 0.9368, 0.0147, 0.9127], ["O", 0.0499, 0.1913, 0.9683]]}, "structure_after_r2scan": {"lattice_angstrom": [[10.99, 0.0, 0.0], [0.0, 10.99, 0.0], [0.0, 0.0, 31.979]], "sites_fractional": [["Si", 0.0172, 0.0192, 0.4369], ["Si", 0.2193, 0.2246, 0.427], ["Si", 0.0211, 0.5334, 0.4479], ["Si", 0.3044, 0.7994, 0.4253], ["Si", 0.4987, 0.0038, 0.419], ["Si", 0.7035, 0.1993, 0.4348], ["Si", 0.5187, 0.5314, 0.429], ["Si", 0.7244, 0.7277, 0.422], ["Ge", 0.108, 0.3815, 0.3926], ["Si", 0.3683, 0.1329, 0.3837], ["Ge", 0.1242, 0.8764, 0.3915], ["Si", 0.3823, 0.6356, 0.3851], ["Ge", 0.6182, 0.3661, 0.393], ["Si", 0.869, 0.1209, 0.3931], ["Ge", 0.6219, 0.8708, 0.3805], ["Si", 0.8872, 0.6228, 0.3912], ["Si", 0.9931, 0.2499, 0.3464], ["Ge", 0.2468, 0.9998, 0.3428], ["Si", 0.0009, 0.7489, 0.3455], ["Ge", 0.2469, 0.4993, 0.3461], ["Si", 0.4987, 0.2531, 0.3433], ["Ge", 0.7563, 0.0022, 0.343], ["Si", 0.4984, 0.7482, 0.3392], ["Ge", 0.7547, 0.4952, 0.3473], ["Si", 0.1236, 0.1264, 0.3007], ["Si", 0.3764, 0.3736, 0.3007], ["Si", 0.1236, 0.6264, 0.3007], ["Si", 0.3764, 0.8736, 0.3007], ["Si", 0.6236, 0.1264, 0.3007], ["Si", 0.8764, 0.3736, 0.3007], ["Si", 0.6236, 0.6264, 0.3007], ["Si", 0.8764, 0.8736, 0.3007], ["Si", 0.9986, 0.0014, 0.2587], ["Si", 0.2514, 0.2486, 0.2587], ["Si", 0.9986, 0.5014, 0.2587], ["Si", 0.2514, 0.7486, 0.2587], ["Si", 0.4986, 0.0014, 0.2587], ["Si", 0.7514, 0.2486, 0.2587], ["Si", 0.4986, 0.5014, 0.2587], ["Si", 0.7514, 0.7486, 0.2587], ["Ge", 0.1236, 0.3736, 0.2157], ["Si", 0.3764, 0.1264, 0.2157], ["Ge", 0.1236, 0.8736, 0.2157], ["Si", 0.3764, 0.6264, 0.2157], ["Ge", 0.6236, 0.3736, 0.2157], ["Si", 0.8764, 0.1264, 0.2157], ["Ge", 0.6236, 0.8736, 0.2157], ["Si", 0.8764, 0.6264, 0.2157], ["Si", 0.9986, 0.2486, 0.1718], ["Ge", 0.2514, 0.0014, 0.1718], ["Si", 0.9986, 0.7486, 0.1718], ["Ge", 0.2514, 0.5014, 0.1718], ["Si", 0.4986, 0.2486, 0.1718], ["Ge", 0.7514, 0.0014, 0.1718], ["Si", 0.4986, 0.7486, 0.1718], ["Ge", 0.7514, 0.5014, 0.1718], ["Si", 0.1236, 0.1264, 0.1289], ["Si", 0.3764, 0.3736, 0.1289], ["Si", 0.1236, 0.6264, 0.1289], ["Si", 0.3764, 0.8736, 0.1289], ["Si", 0.6236, 0.1264, 0.1289], ["Si", 0.8764, 0.3736, 0.1289], ["Si", 0.6236, 0.6264, 0.1289], ["Si", 0.8764, 0.8736, 0.1289], ["Si", 0.997, 0.0018, 0.0868], ["Si", 0.2521, 0.2487, 0.0855], ["Si", 0.0022, 0.501, 0.0861], ["Si", 0.2507, 0.7445, 0.0872], ["Si", 0.502, 0.0034, 0.0856], ["Si", 0.7479, 0.2503, 0.0871], ["Si", 0.5041, 0.5003, 0.0862], ["Si", 0.7504, 0.7461, 0.0862], ["Ge", 0.122, 0.3705, 0.0417], ["Si", 0.3894, 0.1375, 0.0416], ["Ge", 0.1127, 0.8612, 0.0461], ["Si", 0.3773, 0.6251, 0.0434], ["Ge", 0.6035, 0.3512, 0.0428], ["Si", 0.8718, 0.1267, 0.0438], ["Ge", 0.6191, 0.8674, 0.0424], ["Si", 0.872, 0.6193, 0.043], ["Si", 0.9733, 0.2661, 0.0013], ["Ge", 0.266, 0.9805, 0.0127], ["Si", 0.9727, 0.7612, 0.001], ["Ge", 0.277, 0.4766, 0.9996], ["Si", 0.4577, 0.2417, 0.9805], ["Ge", 0.7666, 0.9745, 0.9998], ["Si", 0.4741, 0.767, 0.9992], ["Ge", 0.7605, 0.4663, 0.0031], ["Nb", 0.8679, 0.3387, 0.515], ["Hf", 0.0948, 0.0897, 0.9178], ["O", 0.3215, 0.929, 0.7748], ["O", 0.7089, 0.423, 0.5398], ["O", 0.7088, 0.9858, 0.9451], ["O", 0.5718, 0.0187, 0.8019], ["O", 0.3663, 0.164, 0.8091], ["O", 0.1336, 0.6111, 0.8656], ["O", 0.2582, 0.7353, 0.4684], ["O", 0.0897, 0.7397, 0.7568], ["O", 0.759, 0.9869, 0.6253], ["O", 0.4634, 0.6603, 0.8642], ["O", 0.9256, 0.7697, 0.883], ["O", 0.043, 0.3579, 0.6761], ["O", 0.6564, 0.713, 0.7942], ["O", 0.4046, 0.0561, 0.5366], ["O", 0.3217, 0.8271, 0.6891], ["O", 0.773, 0.8086, 0.461], ["Nb", 0.7997, 0.9236, 0.8944], ["O", 0.449, 0.4946, 0.4724], ["Nb", 0.8854, 0.4163, 0.6805], ["O", 0.2565, 0.0796, 0.8842], ["Hf", 0.9362, 0.0641, 0.547], ["O", 0.5435, 0.246, 0.869], ["Hf", 0.6315, 0.7809, 0.7269], ["O", 0.7994, 0.8909, 0.8302], ["O", 0.7584, 0.243, 0.4804], ["O", 0.4644, 0.7151, 0.7499], ["O", 0.7199, 0.5409, 0.9524], ["O", 0.8313, 0.9141, 0.5516], ["Hf", 0.6489, 0.3643, 0.8388], ["O", 0.5795, 0.1177, 0.6635], ["Hf", 0.2863, 0.7683, 0.7494], ["O", 0.4006, 0.8047, 0.6185], ["O", 0.0144, 0.8446, 0.6739], ["Nb", 0.4386, 0.0571, 0.7704], ["Hf", 0.8886, 0.7968, 0.5056], ["O", 0.5323, 0.9357, 0.7261], ["O", 0.0748, 0.2411, 0.8827], ["Nb", 0.9639, 0.7433, 0.7146], ["O", 0.2824, 0.8145, 0.5416], ["O", 0.9289, 0.454, 0.5604], ["O", 0.8778, 0.8616, 0.9813], ["Nb", 0.4307, 0.1858, 0.576], ["O", 0.5948, 0.2025, 0.5848], ["O", 0.9173, 0.6432, 0.809], ["O", 0.8109, 0.3853, 0.7299], ["Hf", 0.3535, 0.2298, 0.8682], ["O", 0.7034, 0.2524, 0.7941], ["O", 0.378, 0.2508, 0.63], ["Nb", 0.4309, 0.2386, 0.6853], ["O", 0.5363, 0.4566, 0.8025], ["O", 0.0424, 0.9962, 0.5914], ["O", 0.1651, 0.754, 0.6191], ["O", 0.4, 0.0264, 0.6113], ["Nb", 0.1719, 0.682, 0.5145], ["O", 0.7897, 0.6769, 0.54], ["Hf", 0.4582, 0.9424, 0.6669], ["O", 0.2442, 0.5201, 0.9476], ["O", 0.1561, 0.517, 0.4748], ["Nb", 0.9577, 0.285, 0.8447], ["O", 0.7015, 0.7657, 0.8914], ["Nb", 0.6118, 0.6107, 0.9155], ["O", 0.3761, 0.8734, 0.9826], ["Hf", 0.3232, 0.5555, 0.8946], ["O", 0.1143, 0.4866, 0.7477], ["O", 0.8036, 0.2376, 0.6681], ["O", 0.9427, 0.5852, 0.6918], ["Nb", 0.7209, 0.146, 0.6253], ["O", 0.4075, 0.1977, 0.9328], ["O", 0.4964, 0.4897, 0.9136], ["Nb", 0.3016, 0.6796, 0.6493], ["O", 0.8271, 0.1805, 0.5764], ["O", 0.1263, 0.1178, 0.4442], ["O", 0.3003, 0.3982, 0.864], ["O", 0.9885, 0.2219, 0.5181], ["Hf", 0.6024, 0.5234, 0.6572], ["O", 0.0459, 0.7056, 0.9602], ["Hf", 0.0962, 0.5779, 0.8018], ["O", 0.2531, 0.5648, 0.5436], ["O", 0.8772, 0.3659, 0.983], ["O", 0.5981, 0.0932, 0.4444], ["O", 0.7033, 0.5557, 0.8592], ["O", 0.6547, 0.6133, 0.7038], ["O", 0.2861, 0.6355, 0.7969], ["O", 0.5301, 0.7126, 0.9558], ["O", 0.9732, 0.972, 0.4854], ["Hf", 0.695, 0.2341, 0.7271], ["O", 0.781, 0.4593, 0.6344], ["Hf", 0.7046, 0.8145, 0.602], ["O", 0.7635, 0.0777, 0.7429], ["O", 0.2156, 0.0147, 0.9603], ["Hf", 0.4809, 0.6222, 0.8048], ["O", 0.8757, 0.7464, 0.6155], ["O", 0.3127, 0.3535, 0.7062], ["O", 0.8123, 0.3341, 0.8684], ["Hf", 0.3184, 0.919, 0.9173], ["O", 0.5995, 0.2002, 0.9698], ["O", 0.4026, 0.9049, 0.4417], ["Nb", 0.0224, 0.8307, 0.607], ["O", 0.3739, 0.3198, 0.5475], ["O", 0.128, 0.9007, 0.8963], ["O", 0.5186, 0.2034, 0.7411], ["Hf", 0.756, 0.0632, 0.8041], ["Hf", 0.3101, 0.428, 0.5014], ["O", 0.1999, 0.5303, 0.6418], ["O", 0.0266, 0.4152, 0.8175], ["Nb", 0.7813, 0.7041, 0.8359], ["Nb", 0.4082, 0.8995, 0.5654], ["O", 0.6562, 0.63, 0.6066], ["O", 0.7187, 0.0669, 0.8713], ["O", 0.2753, 0.7406, 0.9114], ["O", 0.5757, 0.3529, 0.6823], ["O", 0.2792, 0.2833, 0.4685], ["O", 0.9224, 0.442, 0.4733], ["O", 0.9222, 0.1443, 0.8152], ["O", 0.3998, 0.3757, 0.9866], ["O", 0.572, 0.8571, 0.5606], ["O", 0.0427, 0.7678, 0.5491], ["O", 0.4358, 0.5758, 0.6462], ["Nb", 0.7822, 0.5356, 0.5723], ["Nb", 0.0866, 0.7386, 0.9038], ["O", 0.4818, 0.9729, 0.9026], ["O", 0.0088, 0.6707, 0.4785], ["O", 0.8178, 0.8019, 0.733], ["O", 0.6292, 0.6257, 0.441], ["O", 0.2575, 0.6228, 0.7064], ["O", 0.6129, 0.8298, 0.6602], ["Nb", 0.183, 0.458, 0.6953], ["Hf", 0.585, 0.1118, 0.9151], ["O", 0.364, 0.086, 0.7013], ["O", 0.9326, 0.0136, 0.9071], ["O", 0.0401, 0.1897, 0.9652]]}, "definitions": "The barrier for holes is the channel's valence edge less the insulator's, and that for electrons is the insulator's conduction edge less the channel's. By our own rule, the glass's valence edge passes over one filled level for every 20 anions, which in oxides usually puts it 0.2 to 0.7 eV under the highest, and with nitrogen can put it further. Its conduction edge passes over up to as many empty levels that are spread over fewer than ten atoms.", "run_times": ["r²SCAN and HSE06 on the channel's crystal in our DFT code (8 atoms): 120 s on 16 vCPUs (Intel Xeon).", "melt, quench and vibrations of the glass with PET-MAD, 6 runs (104 atoms): 812 to 905 s each on 4 vCPUs (Intel Xeon).", "r²SCAN relaxation of the glass in our DFT code, 6 runs (104 atoms): 256 to 833 s each on 16 vCPUs (AMD EPYC, Intel Xeon).", "levels of the glass in our DFT code, once with HSE06 and twice with dielectric-dependent PBE0, 6 runs (104 atoms): 394 to 778 s each on 16 vCPUs (AMD EPYC, Intel Xeon).", "melt and quench of the insulator on the channel with PET-MAD, 10 runs (221 atoms): 998 to 1,683 s each on 16 vCPUs (AMD EPYC).", "r²SCAN relaxation of the stack in our DFT code, 10 runs (221 atoms): 234 to 936 s each on 16 vCPUs (AMD EPYC, Intel Xeon)."]}